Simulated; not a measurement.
{"formula": "TeSe3O", "space_group": "P1", "property": "orbital make-up of the electronic states", "method": {"name": "r²SCAN+rVV10, with Löwdin's projections of the states", "program": "our DFT code", "known_error": "In our tests on 61 crystals, our DFT code and VASP agreed within 0.05 eV on a centre and 1 point on a share nine times in ten, but another choice of orbitals often changes a share by 10 to 60% of itself, and typically moves a centre by 0.1 eV, or by 0.3 for an early metal's d and 0.7 for a metal's p."}, "notes": ["Our DFT code projects the states on free atoms' orbitals, made orthogonal by Löwdin's method, and our own script averages over energy, so counts and shares are approximate.", "A shell's centre is the mean energy of the middle 80% of its filled states, over all its element's atoms, and its marks are the means around their 10% and 90% points. Its count includes its share of the bonds, so a formally empty shell has one too.", "What a shell has below the lowest energy that is counted, as in the 2s bands of N, O and F, is left out, so its count can be short.", "Energies are from the valence-band top, and states are counted down to −12 eV, or −17 for Te 5s. A shell may have gaps between its marks, so its centre is a mean and needn't be a level. Weight in a distant band can pull a mark far out, and the centre too.", "The shares of the highest filled and the lowest empty state are means over any states that are degenerate with them. Those within 0.3 eV can differ, since a flatter band nearby can outweigh that state.", "The rest of the states lies in shells that aren't named, such as most elements' outer s, or in no orbital, as between the atoms.", "These states are calculated without spin–orbit coupling, which would split Se 4p and Te 5p.", "The remaining notes are on the crystal's structure and ground state.", "The gap in r²SCAN+rVV10 is typically 20 to 30% too narrow, by our tests.", "With spin–orbit coupling a gap in r²SCAN+rVV10 is usually too narrow, so it needn't be nearer the real one than the gap without."], "values": {"filled_shells": {"Te 5s": {"electrons_per_atom": 1.6, "centre_eV": -10.87, "lower_mark_eV": -14.1, "upper_mark_eV": -3.7}, "Te 5p": {"electrons_per_atom": 2.4, "centre_eV": -4.8, "lower_mark_eV": -7.2, "upper_mark_eV": -1.6}, "Se 4p": {"electrons_per_atom": 4.0, "centre_eV": -2.76, "lower_mark_eV": -5.5, "upper_mark_eV": -0.7}, "O 2p": {"electrons_per_atom": 4.8, "centre_eV": -4.15, "lower_mark_eV": -7.3, "upper_mark_eV": -1.9}}, "shares_within_0.3_eV_of_the_valence_band_top_percent": {"Se 4p": 87, "Te 5p": 6, "O 2p": 3, "Te 5s": 1, "the rest": 4}, "shares_within_0.3_eV_of_the_conduction_band_bottom_percent": {"Se 4p": 47, "Te 5p": 36, "O 2p": 5, "Te 5s": 2, "the rest": 10}, "shares_of_the_highest_filled_state_percent": {"Se 4p": 89, "Te 5p": 4, "O 2p": 2, "Te 5s": 1, "the rest": 4}, "shares_of_the_lowest_empty_state_percent": {"Se 4p": 51, "Te 5p": 36, "O 2p": 3, "Te 5s": 1, "the rest": 9}}, "structure": {"cell": {"a": 4.292, "b": 6.213, "c": 9.954, "alpha": 101.27, "beta": 98.02, "gamma": 95.71}, "sites": [["Te", "1a", 0, 0, 0], ["Te", "1a", 0.3267, 0.5529, 0.8576], ["Se", "1a", 0.1193, 0.5622, 0.3597], ["Se", "1a", 0.2708, 0.9002, 0.7171], ["Se", "1a", 0.2645, 0.2219, 0.4055], ["Se", "1a", 0.4219, 0.3339, 0.0748], ["Se", "1a", 0.8498, 0.7148, 0.5411], ["Se", "1a", 0.8767, 0.9728, 0.251], ["O", "1a", 0.3326, 0.8015, 0.0154], ["O", "1a", 0.7718, 0.6078, 0.887]], "relaxed_in": "r²SCAN+rVV10", "starting_structure": "a calculated one from the Alexandria database"}, "ground_state": {"method": "r²SCAN+rVV10", "program": "our DFT code", "energy_above_hull_meV_per_atom": 111, "magnetic_order": "none"}, "run_times": {"this_property": ["Our DFT code, r²SCAN+rVV10 single point with density of states (10 atoms, 72 k-points, 702-point k-mesh for the density of states): 64 s on 16 vCPUs (AMD EPYC)."]}}